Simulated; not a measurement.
{"formula": "BiSnO2F", "space_group": "P2_1/m", "property": "Bader charges", "method": {"name": "r²SCAN, with Bader's analysis of the density", "program": "our DFT code", "known_error": "In our tests on over 100 crystals, our DFT code's and VASP's mean charges of an element differed by 0.01 e in the median, and by about 0.3 e at most, in perchlorates, where our DFT code's match a calculation with all the electrons."}, "notes": ["Sites are numbered by element in the order of the structure's list, and are given only where an element's atoms differ by 0.05 e or more.", "A Bader charge is not an oxidation state: in a salt it's usually smaller, and in an alloy it also counts how the atoms share the space.", "Our own script averages the atoms' charges, and gives any maximum of the density on a bond between two like atoms of a non-metal or metalloid to those atoms.", "The values leave out spin–orbit coupling.", "The remaining notes are on the crystal's structure and ground state.", "With spin–orbit coupling a gap in r²SCAN is usually too narrow, so it needn't be nearer the real one than the gap without."], "caution": "The crystal's structure or ground state is in some doubt; see the notes after the results.", "structure": {"cell": {"a": 5.821, "b": 3.78, "c": 10.124, "beta": 130.1}, "sites": [["Bi", "2e", 0.1598, 0.25, 0.3802], ["Sn", "2e", 0.6696, 0.25, 0.8677], ["O", "2e", 0.1197, 0.25, 0.1202], ["O", "2e", 0.6187, 0.25, 0.6297], ["F", "2e", 0.81, 0.25, 0.4586]], "relaxed_in": "r²SCAN", "starting_structure": "a calculated one from the Alexandria database"}, "values": {"mean_charges_e": {"Bi": 2.01, "Sn": 1.36, "O": -1.28, "F": -0.81}, "charges_of_unlike_sites_e": {"O1": -1.32, "O2": -1.24}, "mean_basin_volumes_Å3": {"Bi": 19.9, "Sn": 27.0, "O": 12.8, "F": 12.7}}, "ground_state": {"method": "r²SCAN", "program": "our DFT code", "energy_above_hull_meV_per_atom": 152, "magnetic_order": "none"}, "notes_on_the_results": {"notes": ["The remaining notes are on the crystal's structure and ground state.", "The crystal's relaxation moved far from the starting structure.", "Without spin–orbit coupling, a wide gap in r²SCAN of an oxide of Bi is typically within about 10% of the measured edge of absorption."]}, "run_times": {"this_property": ["Our DFT code, r²SCAN single point with Bader charges (10 atoms, 240 k-points): 20 s on 4 vCPUs (AMD EPYC)."]}}